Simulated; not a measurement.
{"formula": "Cu2Mg(PO4)2", "space_group": "P1", "property": "surface energy and band edges", "of": {"face": "(0 1 1)", "terminations": ["Cu, with O at 0.69 Å beneath it as cut", "Mg, with O at 0.56 Å beneath it as cut"]}, "method": {"name": "r²SCAN on a slab, with HSE06 for the band edges that are marked so", "program": "dft"}, "notes": ["The cut breaks 6.2 Cu–O (1.98 to 1.99 Å) and 6.2 Mg–O (2.02 to 2.07 Å) bonds per nm², for the two new faces together.", "The slab's two sides differ, so its energy and stress are their means, and any pair of numbers is in the order of the terminations.", "The slab is bare and stoichiometric. A learned potential (PET-OMat) chose its cut and starting positions, from which r²SCAN relaxed it, with its middle held.", "The remaining notes are on the crystal's structure and ground state.", "r²SCAN can choose the wrong magnetic order, or give one to a crystal that really has none."], "caution": "Some of these results are doubtful; see the notes after them.", "structure": {"cell": {"a": 4.838, "b": 5.284, "c": 6.295, "alpha": 71.94, "beta": 87.13, "gamma": 68.82}, "sites": [["Cu", "1a", 0, 0, 0], ["Cu", "1a", 0.2766, 0.2213, 0.3136], ["Mg", "1a", 0.5619, 0.4709, 0.6246], ["P", "1a", 0.6386, 0.5678, 0.0946], ["P", "1a", 0.9191, 0.8675, 0.5409], ["O", "1a", 0.0443, -0.0048, 0.3145], ["O", "1a", 0.1273, 0.5664, 0.6561], ["O", "1a", 0.429, 0.8691, 0.9736], ["O", "1a", 0.5128, 0.4417, 0.3176], ["O", "1a", 0.6097, 0.8648, 0.4896], ["O", "1a", 0.6656, 0.3703, 0.9507], ["O", "1a", 0.8892, 0.0694, 0.6819], ["O", "1a", 0.9461, 0.5703, 0.1473]], "relaxed_in": "r²SCAN", "starting_structure": "a calculated one from the Materials Project", "slab": {"atoms": 130, "thickness_A": 22.1, "surface_cell": {"a": 6.85, "b": 9.68, "gamma": 76.5}}}, "values": {"mean_surface_energy_J_per_m2": null, "ionisation_energy_eV": null, "electron_affinity_eV": null}, "ground_state": {"method": "r²SCAN", "program": "dft", "energy_above_hull_meV_per_atom": 4, "magnetic_order": "antiferromagnetic"}, "notes_on_the_results": {"notes": ["The slab, or the cell that it's set against, may not have kept the crystal's state of spins and orbitals, since the slab has under a quarter of that cell's gap. So its figures are unreliable, and none is given as a value.", "The remaining notes are on the crystal's structure and ground state.", "Learned potentials relaxed some other structures of this formula and put them higher, and DFT didn't calculate them, so one may still be lower.", "Without a U, the gap in r²SCAN of a compound with moments on an open d shell can be several times too narrow."], "on_the_method": {"known_error": "None applies, since it gives no value."}}, "run_times": {"this_property": ["The learned potential PET-OMat, first guess at the structure, which DFT may not use (26 atoms): 12 s on 4 vCPUs (AMD EPYC).", "The learned potential PET-OMat, screening and relaxations of candidate slabs, 5 runs: from 2.0 min (at most 96 atoms, 1 face) to 7.3 min (at most 96 atoms, 9 faces) on 16 vCPUs, summing to 21 min.", "r²SCAN single point, 27 runs (spin-polarised): from 19 s (26 atoms, 54 k-points) to 44 min (130 atoms, 49 k-points, cell with vacuum) on 16 vCPUs, summing to 3.8 h.", "r²SCAN relaxation in a fixed cell, 8 runs (spin-polarised, cell with vacuum): from 96 s (78 atoms, 6 k-points, 6 steps) to 16 min (130 atoms, 24 k-points, 4 steps) on 16 vCPUs, summing to 54 min.", "r²SCAN single point with band energies, 4 runs (spin-polarised): from 24 s (26 atoms, 30 k-points, bands at 1 k-point) to 35 min (130 atoms, 49 k-points, bands at 20 k-points, cell with vacuum) on 16 vCPUs (Intel Xeon), summing to 63 min.", "HSE06 single point with band energies (26 atoms, 30 k-points, bands at 7 k-points, spin-polarised): 1.8 min on 16 vCPUs (Intel Xeon).", "HSE06 single point, 3 runs (78 atoms, spin-polarised, cell with vacuum): from 5.5 min (6 k-points) to 23 min (9 k-points) on 16 vCPUs, summing to 37 min.", "Together these used 107 vCPU-hours.", "These runs were for 5 cuts of its faces together."]}}